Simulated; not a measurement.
{"step": "P2* → 2 P*", "face": "PtSi(011)", "about": "Part of a survey of atoms and small clusters of C, B, Si and P, some with N or O, which a precursor or co-reactant might leave in the thermal atomic layer deposition of PtSi on itself. The slab was cut from the crystal at rev-vdW-DF2's lattice (a = 5.657, b = 3.626, c = 5.967 Å), and is 8.2 Å thick, with its lowest 50% of atoms held and Si outermost. In rev-vdW-DF2 it had the lowest surface energy of 37 endings of 9 low-index faces that aren't polar, each in its smallest cell, at chemical potentials midway between those of the film's equilibria with its two neighbouring solids. In rev-vdW-DF2's tests of this slab with Cl, CO and an adatom, a finer k-mesh than the energies' moved an energy of adsorption by up to 0.02 eV (1.4%), and more held layers by 0.11 eV (9.7%), where the percentages are of those energies' mean size.", "method": "Plane-wave PAW DFT in our DFT code. rev-vdW-DF2 made the structures and vibrations, from starts that learned potentials proposed, and r²SCAN+rVV10, optB88-vdW and RPBE are single points on those structures. optB88-vdW is close kin to rev-vdW-DF2, so their agreement shows little, and RPBE has no dispersion, so it binds large fragments too weakly. A star marks what is adsorbed. Each fragment is alone in its cell on a clean face, where a film that grows is crowded and rough. Energies are electronic, with no zero-point energy unless they say so. The slab is Pt48Si48, with its lowest 48 atoms held, in a cell of 1.58 nm² by 22.5 Å, with a dipole correction. Its k-mesh is 2×2 shifted for structures and 2×2 shifted for energies, which are extrapolated from a Gaussian smearing of 0.2 eV. Each energy had a search for lower electronic states. rev-vdW-DF2's also tested for a magnet, and the other methods have spin only where it found one. Wavenumbers are with the slab held still, so by the reduced mass the stretch of a bond to one of its atoms is too low, by up to about half where that atom is much the lighter. Reactants and products are each at their lowest found, and apart, from runs that aren't among those timed here. Atoms count as bonded within 1.22 times the sum of their covalent radii plus 0.1 Å, and hollows of different stacking aren't told apart.", "search": "The learned potential PET-MAD began 18 scans and 40 guesses with the bonds half made, and refined the lowest, which it also tried at 24 other places. Another learned potential climbed from 32 copies of the lowest tops. DFT tried 1 of the lowest paths, and a lower one may exist. Moves between sites and conformers are taken to be faster than the step. One calculator jumped between all these structures, which is the likely cause of any warning on its trajectory's energy.", "known_errors": ["Against 15 barriers of small molecules on Ru, Rh, Ir and NiAl, derived from measurements (three are those of functionals that match molecular beams, one of them RPBE), the mean absolute error was 0.41 eV (46% of the mean size) in rev-vdW-DF2, 0.50 (55%) in r²SCAN+rVV10, 0.35 (39%) in optB88-vdW and 0.16 (18%) in RPBE. On average rev-vdW-DF2 put the 7 from the gas 0.56 eV (77%) too low, the 5 splittings on the surface 0.29 eV (31%) too low and the 3 recombinations 0.28 eV (22%) too high. In rev-vdW-DF2, 29 differences between them of over 0.2 eV (0.87 on average) were 58% off, and 86% had the right sign. So rev-vdW-DF2 missed our pass mark (0.2 eV and 25%, with differences under 50% off and 85% right in sign). RPBE met it. Trends between faces are barely tested. No measured case had a halogen, a precursor or a large ligand, or was on Mo or a silicide.", "No measured case had B, Si, P, a bare cluster or a C–C scission, and the error in an energy of formation grows with each atom.", "A random 162 steps were searched again on PET-MAD alone, about three times as hard and from another seed. In rev-vdW-DF2 its top was over 0.1 eV lower (about 14% of a typical barrier) in 24, and that much higher in 11. Only 10 of the lower ones were converged saddles that lead to the products, and those were at most 0.5 eV lower.", "As a test of the program alone, VASP made r²SCAN+rVV10 single points on the same structures for 1099 steps of smaller fragments without spin. Its barriers differed from our DFT code's by a mean 0.004 eV (0.6% of their mean size), and by at most 0.03."], "outcome": "The top is a saddle that was converged on DFT's forces, with a negative curvature along its mode. DFT relaxations from its two sides gave the structures before and after it. Those could stop at 0.05 eV/Å, so either may be a shelf and no true minimum.", "top_above_the_reactants_eV": {"rev-vdW-DF2": 0.75, "r²SCAN+rVV10": 0.88, "optB88-vdW": 0.74, "RPBE": 0.79, "range": "0.14 eV, 18% of their mean size (0.14 eV without RPBE)"}, "reaction_energy_eV": {"rev-vdW-DF2": 0.6, "r²SCAN+rVV10": 0.8, "optB88-vdW": 0.58, "RPBE": 0.77, "range": "0.22 eV, 32% of their mean size (0.22 eV without RPBE)", "signs": "agree"}, "rates": {"about": "By transition-state theory, at kT/h over the highest in free energy of the top and the two sides, with no tunnelling, diffusion or count of equivalent paths. Where two fragments meet, a constant is per site, and is to be multiplied by both coverages. The adsorbate's atoms vibrate harmonically on a rigid slab, with imaginary modes and those under 50 cm⁻¹ raised to that, which understates the entropy of what is loosely bound.", "°C": [200, 300, 400], "forward": {"rev-vdW-DF2_zero_point_change_to_the_top_eV": -0.03, "rev-vdW-DF2_prefactor_over_the_top_at_300_°C_per_s": "7.6e+12", "log10_rate_constant_per_s": {"rev-vdW-DF2": [5.1, 6.5, 7.5], "r²SCAN+rVV10": [3.7, 5.4, 6.5], "optB88-vdW": [5.2, 6.6, 7.6], "RPBE": [4.7, 6.2, 7.2], "range": [1.5, 1.2, 1.1], "range_without_RPBE": [1.5, 1.2, 1.1]}}, "backward": {"rev-vdW-DF2_zero_point_change_to_the_top_eV": -0.03, "rev-vdW-DF2_prefactor_over_the_top_at_300_°C_per_s": "1.0e+13", "log10_rate_constant_per_s": {"rev-vdW-DF2": [11.7, 12.0, 12.1], "r²SCAN+rVV10": [12.3, 12.5, 12.6], "optB88-vdW": [11.5, 11.8, 12.0], "RPBE": [13.0, 13.0, 13.0], "range": [1.5, 1.2, 1.0], "range_without_RPBE": [0.8, 0.7, 0.6]}}}, "in_rev-vdW-DF2": {"apart": {"P2*": "P to 1 Pt and 1 Si (×2)", "P*": "P to 2 Pt and 1 Si"}, "along_the_path": {"before": {"eV_against_the_top_on_the_structures_mesh": -0.23, "parting_P1–P2_Å": 2.26, "bonded": "P to 1 Pt and 1 Si; P to 1 Pt and 2 Si"}, "top": {"eV_against_the_top_on_the_structures_mesh": 0.0, "parting_P1–P2_Å": 2.92, "bonded": "P to 1 Pt and 2 Si (×2)"}, "after": {"eV_against_the_top_on_the_structures_mesh": -0.16, "parting_P1–P2_Å": 3.97, "bonded": "P to 1 Pt and 2 Si (×2)"}}, "at_the_top": {"bonds_to_the_slab_Å": {"P1–Si(s)": [2.32, 2.61], "P1–Pt(s)": [2.5], "P2–Si(s)": [2.34, 2.53], "P2–Pt(s)": [2.46]}, "bader_charge_e": -0.62, "bader_charges_e": {"P1": -0.35, "P2": -0.28}, "work_function_eV": {"clean": 5.07, "with_it": 5.0}, "d_band_centre_of_the_bonded_atoms_when_clean_eV": -3.4, "largest_move_of_a_slab_atom_Å": 0.2, "wavenumbers_cm-1": "88i 118 168 197 292 298", "structure_Å": "P1 0.00 0.00 1.32; P2 2.55 -1.42 1.16; Pt(s) -0.16 -0.40 -1.14; Si(s) -2.27 -0.49 0.11; Si(s) 0.08 1.91 0.00; Pt(s) 2.64 -1.20 -1.29; Si(s) 2.43 -3.45 0.00; Si(s) 4.78 -1.01 0.04"}}, "run_times": ["a search for a fragment's poses with the learned potential PET-MAD (98 atoms): 158 s on 16 vCPUs (Intel Xeon).", "a search for a step's saddles with the learned potential PET-MAD (98 atoms): 515 s on 16 vCPUs (AMD EPYC).", "rev-vdW-DF2 search for a saddle and its ends in our DFT code, with the learned potential PET-MAD choosing the steps (98 atoms): 967 s on 16 vCPUs (Intel Xeon).", "rev-vdW-DF2 relaxation of a slab in our DFT code (96 atoms): 43 s on 16 vCPUs (AMD EPYC).", "rev-vdW-DF2 single point on a slab in our DFT code, with a search for lower electronic states, 3 runs (96 to 98 atoms): 43 to 395 s each on 16 vCPUs (AMD EPYC).", "r²SCAN+rVV10 single point on a slab in our DFT code, with a search for lower electronic states, 2 runs (96 to 98 atoms): 204 to 264 s each on 16 vCPUs (AMD EPYC, Intel Xeon).", "optB88-vdW single point on a slab in our DFT code, with a search for lower electronic states, 2 runs (96 to 98 atoms): 52 to 54 s each on 16 vCPUs (AMD EPYC, Intel Xeon).", "RPBE single point on a slab in our DFT code, with a search for lower electronic states, 2 runs (96 to 98 atoms): 28 to 36 s each on 16 vCPUs (AMD EPYC).", "searches for saddles and their ends with a learned potential, and not DFT (98 atoms): 9 s on one shared H100.", "rev-vdW-DF2 force constants of an adsorbate by finite differences in our DFT code (98 atoms): 287 s on 16 vCPUs (AMD EPYC)."]}